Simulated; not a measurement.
{"formula": "SrCaZrTiO6", "space_group": "F-43m", "property": "orbital make-up of the electronic states", "method": {"name": "r²SCAN, with Löwdin's projections of the states", "program": "our DFT code", "known_error": "In our tests on 61 crystals, our DFT code and VASP agreed within 0.05 eV on a centre and 1 point on a share nine times in ten, but another choice of orbitals often changes a share by 10 to 60% of itself, and typically moves a centre by 0.1 eV, or by 0.3 for an early metal's d and 0.7 for a metal's p."}, "notes": ["Our DFT code projects the states on free atoms' orbitals, made orthogonal by Löwdin's method, and our own script averages over energy, so counts and shares are approximate.", "A shell's centre is the mean energy of the middle 80% of its filled states, over all its element's atoms, and its marks are the means around their 10% and 90% points. Its count includes its share of the bonds, so a formally empty shell has one too.", "What a shell has below the lowest energy that is counted, as in the 2s bands of N, O and F, is left out, so its count can be short.", "Energies are from the valence-band top, and states are counted down to −12 eV. A shell may have gaps between its marks, so its centre is a mean and needn't be a level. Weight in a distant band can pull a mark far out, and the centre too.", "The shares of the highest filled and the lowest empty state are means over any states that are degenerate with them. Those within 0.3 eV can differ, since a flatter band nearby can outweigh that state.", "The rest of the states lies in shells that aren't named, such as most elements' outer s, or in no orbital, as between the atoms. Most metals' empty p shells aren't projected on, so their neighbours' counts and shares take in part of that weight.", "The empty d shells of Sr and Ca are projected on for the shares, and not for the counts.", "The d shells of Sr and Ca are wide enough to take in part of the neighbours' states, so their weight in the filled states can be too high.", "The remaining notes are on the crystal's structure and ground state.", "The gap in r²SCAN is typically 20 to 30% too narrow, by our tests."], "values": {"filled_shells": {"Zr 4d": {"electrons_per_atom": 1.9, "centre_eV": -3.28, "lower_mark_eV": -4.2, "upper_mark_eV": -1.7}, "Ti 3d": {"electrons_per_atom": 1.9, "centre_eV": -3.32, "lower_mark_eV": -4.2, "upper_mark_eV": -2.0}, "O 2p": {"electrons_per_atom": 5.1, "centre_eV": -2.14, "lower_mark_eV": -3.9, "upper_mark_eV": -0.6}}, "shares_within_0.3_eV_of_the_valence_band_top_percent": {"O 2p": 98, "Ca 3d": 1, "Sr 4d": 1, "the rest": 1}, "shares_within_0.3_eV_of_the_conduction_band_bottom_percent": {"Ti 3d": 67, "Zr 4d": 24, "O 2p": 3, "Ca 3d": 3, "Sr 4d": 2, "the rest": 1}, "shares_of_the_highest_filled_state_percent": {"O 2p": 99, "the rest": 1}, "shares_of_the_lowest_empty_state_percent": {"Ti 3d": 64, "Zr 4d": 28, "Ca 3d": 4, "Sr 4d": 3, "O 2p": 1}}, "structure": {"cell": {"a": 8.005}, "sites": [["Sr", "4a", 0, 0, 0], ["Ca", "4b", 0.5, 0.5, 0.5], ["Zr", "4c", 0.25, 0.25, 0.25], ["Ti", "4d", 0.75, 0.75, 0.75], ["O", "24g", 0.5074, 0.25, 0.25]], "relaxed_in": "r²SCAN", "starting_structure": "a calculated one from the Materials Project"}, "ground_state": {"method": "r²SCAN", "program": "our DFT code", "energy_above_hull_meV_per_atom": 86, "magnetic_order": "none"}, "run_times": {"this_property": ["Our DFT code, r²SCAN single point with density of states, 2 runs (10 atoms, 6×6×6 k-mesh, 12×12×12 k-mesh for the density of states): 9 s each on 16 vCPUs (AMD EPYC).", "Of these, the runs added for the analysis of the shells (methods run: r²SCAN) used 2.4 vCPU-minutes.", "Of these, the runs added for the analysis of the band edges (methods run: r²SCAN) used 2.4 vCPU-minutes.", "A calculation may also rest on runs that weren't added for it."]}}